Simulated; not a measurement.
{"formula": "FeWO3F2", "space_group": "Cmcm", "property": "a calculation that gave no result", "of": {"calculation": "magnetocrystalline anisotropy", "settings": {"functional": "r2SCAN", "self-consistent": false}}, "method": {"name": "magnetocrystalline anisotropy, for the crystal as relaxed in r²SCAN+U (U = 2.5 eV on Fe and 3 eV on W)", "program": "dft"}, "notes": ["The remaining notes are on the crystal's structure and ground state.", "In our tests on oxides, the gap in r²SCAN with a U missed measured ones by 0.5 eV on average, and was about as often too wide as too narrow.", "r²SCAN+U can choose the wrong magnetic order, or give one to a crystal that really has none."], "structure": {"cell": {"a": 3.66, "b": 10.202, "c": 9.723}, "sites": [["Fe", "4a", 0, 0, 0], ["W", "4c", 0, 0.2713, 0.25], ["O", "4c", 0, 0.8149, 0.25], ["O", "8f", 0, 0.1616, 0.111], ["F", "8f", 0, 0.431, 0.1103]], "relaxed_in": "r²SCAN+U (U = 2.5 eV on Fe and 3 eV on W)", "starting_structure": "a calculated one from the Open Quantum Materials Database"}, "ground_state": {"method": "r²SCAN+U", "program": "dft", "energy_above_hull_meV_per_atom": 6, "magnetic_order": "antiferromagnetic"}, "notes_on_the_results": {"notes": ["The anisotropy is not settled, since the spins' response to spin–orbit coupling comes out unstable. An unstable response may be the method's fault, or the calculated collinear order may be no minimum.", "The remaining notes are on the crystal's structure and ground state.", "The crystal's relaxation began in space group P2_1/m with 14 atoms in the primitive cell, and ended within 0.03 Å of the higher symmetry of space group Cmcm."]}, "run_times": {"this_calculation": ["r²SCAN single point with force-theorem magnetic anisotropy, stopped by an error, 3 runs (28 atoms, 45 k-points, spin-polarised): 59 s to 3.9 min each on 16 vCPUs (AMD EPYC), summing to 8.4 min."]}}